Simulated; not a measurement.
{"material": "amorphous Ti₅₀Ta₂₆Zr₂₄ oxide", "nominal_atomic_percent": {"O": 68.05, "Ta": 8.31, "Ti": 15.97, "Zr": 7.67}, "how_its_cells_were_made": "The learned potential PET-MAD-S 1.6 cooled 6 melts of about 100 atoms (starting temperature 3600 to 4200 K) at 78 to 93 K/ps, with its pressure corrected to DFT's, to 45% of their starting temperature, and then to 300 K in a few ps. VASP, in r²SCAN+rVV10 without spin, then relaxed each glass's atoms and volume at 0 K. Springs kept the hot anions from pairing. So fast a quench leaves more disorder than a real glass has, and the composition may really crystallise or unmix.", "cell": "Number 4 of 6. One cell's values scatter about the glass's.", "atoms_in_the_cell": {"O": 68, "Ta": 8, "Ti": 16, "Zr": 8}, "structure": {"method": "A learned potential's quench, last relaxed in r²SCAN+rVV10 by our DFT code.", "cubic_cell_side_angstrom": 10.613, "positions_angstrom": {"O": [[6.72, 5.33, 5.85], [6.04, 0.79, 2.34], [3.14, 9.88, 10.0], [6.57, 6.03, 3.39], [7.68, 2.78, 5.89], [2.23, 8.77, 4.31], [10.16, 1.85, 5.39], [5.63, 0.73, 10.16], [8.17, 10.51, 5.57], [4.98, 7.16, 5.57], [0.11, 10.26, 0.07], [5.35, 9.26, 8.06], [3.42, 8.94, 6.33], [8.46, 0.73, 0.71], [7.2, 7.95, 6.63], [8.56, 5.11, 8.78], [3.97, 9.96, 3.12], [3.64, 2.17, 1.6], [2.4, 4.35, 1.43], [9.49, 4.98, 5.96], [6.21, 8.57, 3.76], [9.49, 6.29, 2.57], [4.1, 7.4, 3.1], [1.33, 6.38, 2.75], [6.43, 3.99, 8.21], [0.51, 4.9, 8.3], [8.65, 1.35, 2.98], [4.56, 3.0, 6.65], [3.94, 4.8, 3.23], [9.28, 2.99, 7.81], [0.59, 6.77, 5.06], [2.43, 7.35, 0.59], [8.85, 4.61, 0.62], [8.38, 9.72, 9.31], [7.26, 6.5, 1.03], [0.7, 8.13, 9.61], [2.38, 10.48, 1.49], [10.44, 9.17, 4.92], [7.33, 1.07, 7.83], [8.58, 9.38, 2.67], [9.96, 8.41, 7.34], [0.55, 8.9, 2.2], [2.62, 1.21, 4.35], [9.14, 3.82, 3.05], [8.63, 7.54, 4.61], [6.9, 3.78, 1.68], [1.13, 3.41, 3.4], [0.72, 2.49, 9.39], [5.16, 3.73, 10.26], [3.26, 2.38, 9.12], [1.68, 6.72, 7.23], [1.52, 2.9, 6.84], [4.45, 5.46, 7.31], [2.64, 4.79, 5.37], [10.28, 2.8, 1.0], [4.73, 6.22, 0.98], [3.38, 0.77, 7.22], [1.51, 9.85, 7.84], [5.55, 8.97, 1.02], [5.27, 0.05, 5.14], [6.19, 6.54, 9.06], [10.16, 0.65, 7.87], [0.41, 0.73, 2.95], [3.55, 7.64, 8.62], [0.51, 5.25, 10.6], [4.52, 2.79, 4.29], [3.13, 4.86, 9.46], [7.97, 2.69, 10.04]], "Ta": [[3.11, 6.15, 2.05], [5.21, 7.35, 7.75], [5.84, 7.43, 1.94], [10.22, 9.65, 8.88], [10.45, 7.63, 3.57], [7.38, 0.79, 9.64], [10.04, 3.86, 9.58], [8.05, 4.33, 6.95]], "Ti": [[4.58, 3.89, 8.27], [9.73, 10.47, 1.84], [2.06, 10.33, 3.3], [6.83, 7.02, 5.07], [1.68, 9.07, 0.41], [7.85, 5.18, 2.37], [4.24, 8.83, 4.6], [8.8, 8.84, 5.98], [3.43, 3.36, 0.02], [8.77, 1.52, 6.7], [1.66, 1.67, 8.0], [3.05, 3.1, 3.1], [8.46, 2.62, 1.36], [3.6, 9.72, 8.21], [10.22, 2.25, 3.74], [4.1, 1.39, 5.58]], "Zr": [[4.55, 4.69, 5.31], [0.2, 4.71, 1.92], [1.8, 6.34, 9.25], [4.49, 0.15, 1.19], [1.37, 8.46, 6.26], [7.06, 10.55, 3.69], [6.97, 4.87, 10.11], [0.9, 5.01, 6.31]]}}, "density": {"method": "The volume that VASP's r²SCAN+rVV10 gave after the learned potential's quench.", "known_error": "It was 4% from the measured density (root mean square) in 45 oxide glasses and dense films.", "g_per_cm3": 5.6}, "thermal_conductivity": {"method": "Calculated by the harmonic theory of Allen and Feldman, in r²SCAN+rVV10 without spin, by our plane-wave PAW DFT code. That relaxed the cell's atoms again at its volume, to 0.003 eV/Å, and found its force constants by perturbation theory, at 500 eV and Γ. They were interpolated to 4×4×4 wavevectors, with the long-ranged forces of the Born charges. A mode's diffusivity sums its couplings to the others by the heat flux, and we gave that sum's delta function a Gaussian's standard deviation of 1.2 meV, which is four spacings of the lower half of the modes. The modes have Bose–Einstein statistics, and the structure is frozen at every temperature. Anharmonicity, the long free paths of sound waves, any electrons' heat and a film's interfaces are left out.", "known_error": "It usually reads low, and it failed its check on films. For about 55 bulk oxide glasses at room temperature, it gave a median 0.8 of the measured value, and 0.65 to 1.1 for eight in ten. About a quarter of those were measured as diffusivities, which we multiplied by our own heat capacities. For 19 oxide and nitride films the median was 0.8 too, but that range was 0.5 to 1.6, and it predicted the changes between one laboratory's films no better than assuming none. In–Zn and In–Ga–Zn oxides read 0.45 to 0.75, and no oxide of Hf or Zr could be checked. Other temperatures are nearly unchecked, and the cold values can be much lower still, as Si₃N₄'s was at 100 K.", "at_300_k_w_per_m_k": 0.936, "along_x_y_and_z_at_300_k_w_per_m_k": [0.878, 0.914, 1.02], "by_temperature_w_per_m_k": {"100 K": 0.41, "150 K": 0.604, "200 K": 0.751, "250 K": 0.858, "300 K": 0.936, "400 K": 1.03, "500 K": 1.09, "600 K": 1.12}}, "dielectric_response": {"method": "Perturbation theory in r²SCAN+rVV10 by our DFT code, on a shifted 2×2×2 mesh, with the ions' part from the harmonic modes at Γ. One soft mode can dominate that part in a cell.", "known_error": "These weren't themselves checked against measurements. In 356 oxide cells both constants were a median 2% above those of a method in VASP, whose static constant erred by about 25% against measured oxides. That one was 1.6 to 1.8 times too high for five of nine films with much La or Zr, and only 0.4 to 0.6 of the four highest measured constants, those of Nb₂O₅, SrTa₂O₆, LaLuO₃ and a bismuth borate.", "electronic_dielectric_constant": 5.04, "static_dielectric_constant": 23.7, "mean_born_charges_e": {"O": -2.51, "Ta": 6.11, "Ti": 4.92, "Zr": 5.4}}, "run_times": ["r²SCAN+rVV10 relaxation, perturbation theory with a field and Allen–Feldman sums in our DFT code (100 atoms): 612 s on 16 vCPUs (AMD EPYC)."]}